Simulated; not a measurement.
{"formula": "CaRh2GaSi", "space_group": "I4mm", "property": "electric field gradients and quadrupole couplings", "method": {"name": "r²SCAN", "program": "dft", "known_error": "In our tests on 74 crystals, 83 quadrupole couplings of various elements lay typically 10% from the measured ones, and within 25% four times in five, though small ones can be far off."}, "notes": ["The gradients are for atoms at rest. Vzz is the tensor's principal value of largest size. A coupling is the size of eQVzz/h, for the isotope's tabulated quadrupole moment Q (Stone, IAEA, INDC(NDS)-0833, 2021)."], "caution": "Some of these results are doubtful; see the notes after them.", "values": {"sites": {"Ca": {"Vzz_1e21_V_per_m2": -2.76, "asymmetry": 0.0, "isotope": "43Ca", "quadrupole_coupling_size_MHz": 2.73, "highest_NQR_line_MHz": 0.584}, "Rh": {"Vzz_1e21_V_per_m2": 3.39, "asymmetry": 0.05}, "Ga": {"Vzz_1e21_V_per_m2": 0.35, "asymmetry": 0.0, "Vzz_axis": "along c (towards a neighbouring Si)", "isotope": "69Ga", "quadrupole_coupling_size_MHz": 1.45, "highest_NQR_line_MHz": 0.724}, "Si": {"Vzz_1e21_V_per_m2": 2.01, "asymmetry": 0.0}}}, "structure": {"cell": {"a": 4.151, "c": 10.081}, "sites": [["Ca", "2a", 0, 0, 0], ["Rh", "4b", 0, 0.5, 0.242], ["Ga", "2a", 0, 0, 0.3755], ["Si", "2a", 0, 0, 0.6345]], "relaxed_in": "r²SCAN", "starting_structure": "a calculated one from the Open Quantum Materials Database"}, "ground_state": {"method": "r²SCAN", "program": "dft", "energy_above_hull_meV_per_atom": 0, "magnetic_order": "none"}, "notes_on_the_results": {"notes": ["At Ga, a coarser mesh of k-points changes the gradient by 16%.", "By Löwdin's projections, Ga's p orbital along the axis of Vzz holds 0.79 electrons, and the two across it 0.79 each on average. These counts move charge from anions to cations, so they compare only between sites with like neighbours, and to about 0.03 electron. In our tests an imbalance of under 0.2 electron followed the gradient poorly.", "At Ca, Rh and Si, a coarser mesh of k-points may change the gradient by up to a quarter, or by 0.04 × 10²¹ V/m² where it is small."]}, "run_times": {"this_property": ["r²SCAN single point with electric field gradients, 2 runs (5 atoms): 25 s (2,025 k-points) and 50 s (4,608 k-points) on 4 vCPUs (AMD EPYC).", "r²SCAN single point (5 atoms, 972 k-points): 17 s on 4 vCPUs (AMD EPYC).", "Together these used 6.1 vCPU-minutes."]}}